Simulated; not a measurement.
{"formula": "AgCu4F7", "space_group": "Imm2", "property": "phonon spectrum", "method": {"name": "harmonic phonons by finite displacements in r²SCAN", "program": "The DFT code for the forces and phonopy 4.13 for the dynamical matrices, with our own scripts for the force constants, their interpolation and the sums", "known_error": "In our tests of r²SCAN on magnetic insulators, mostly with a U, the highest optical frequency at Γ, without any longitudinal shift, was typically 1% from the measured one and at worst 35% (17 crystals), and the entropy, which lacks the spins' part, up to 22% too low (4). Those tests had phonopy's usual interpolation, and not this one, which hasn't been tested against measurement. It's least sure for the softest sound waves, which it can make too stiff or too soft, and so for the displacements, above all in layers, chains or molecules."}, "notes": ["The force constants are from frozen waves at 6 distinct wavevectors, on a superlattice that is at least 7 Å across.", "Its magnetic state has less symmetry than its space group, as has any distortion that comes with it, which can split modes, and where it makes two kinds of one named point, the softer is listed.", "The LO–TO splitting is from Born charges and ε∞ found by perturbation theory with PBEsol+U, on the crystal as relaxed in PBEsol+U, with a U of 7 eV on Cu, so the longitudinal modes and the highest frequency are less sure than the rest.", "The optical frequencies at Γ are without the shift of the longitudinal modes.", "On a superlattice under 10 Å across the displacements may be off by 5% or more, since it has few of the long waves on which they rest.", "The sums over the modes are given whether or not the crystal survives to each temperature, and leave out anharmonicity, thermal expansion and the spins' part.", "An instability between the calculated wavevectors could be missed, as could a weak one to a uniform strain.", "The Debye temperature is that of a Debye spectrum with the same mean frequency, and can lie far from the usual one, which rests on the sound waves.", "Wavevectors q are in the reciprocal axes of the conventional cell. After ≡ comes the shortest equivalent one.", "The remaining notes are on the crystal's structure and ground state.", "r²SCAN can choose the wrong magnetic order, or give one to a crystal that really has none."], "caution": "The crystal's structure or ground state is in some doubt; see the notes after the results.", "structure": {"cell": {"a": 3.83, "b": 16.281, "c": 4.805}, "sites": [["Ag", "2a", 0, 0, 0], ["Cu", "4d", 0, 0.2419, 0.4811], ["Cu", "4d", 0, 0.4244, 0.1596], ["F", "2b", 0, 0.5, 0.8542], ["F", "4d", 0, 0.1274, 0.4996], ["F", "4d", 0, 0.2575, -0.0161], ["F", "4d", 0, 0.3579, 0.4765]], "relaxed_in": "r²SCAN", "starting_structure": "a calculated one from the Alexandria database"}, "values": {"has_imaginary_modes": false, "highest_frequency_cm-1": 582, "optical_frequencies_at_gamma_cm-1": [45, 46, 63, 85, 90, 94, 95, 113, 118, 119, 145, 147, 158, 165, 174, 177, 201, 203, 210, 222, 234, 245, 250, 307, 322, 348, 410, 453, 464, 521, 523, 536, 550], "highest_longitudinal_frequency_at_gamma_cm-1": 582, "frequencies_at_zone_boundary_cm-1": {"q = (0, 0, 1) ≡ (0, 1, 0)": [21, 32, 35, 39, 53, 73, 81, 85, 97, 106, 110, 117, 120, 135, 146, 166, 172, 173, 179, 193, 195, 215, 220, 229, 250, 252, 288, 338, 369, 401, 451, 476, 518, 536, 545, 550], "q = (1/2, 1/2, 0)": [30, 57, 64, 68, 75, 79, 84, 85, 94, 108, 109, 111, 146, 146, 154, 157, 166, 177, 195, 198, 211, 212, 252, 262, 304, 312, 313, 314, 344, 388, 428, 449, 472, 482, 518, 526], "q = (0, 1/2, 1/2)": [34, 49, 57, 61, 72, 73, 76, 88, 97, 98, 106, 109, 135, 145, 160, 162, 166, 186, 189, 194, 206, 221, 234, 236, 238, 241, 318, 323, 350, 417, 450, 483, 520, 526, 544, 544], "q = (1/2, 0, 1/2)": [34, 45, 57, 58, 68, 94, 95, 99, 103, 106, 113, 114, 143, 143, 153, 162, 164, 174, 195, 200, 204, 207, 247, 253, 302, 309, 325, 327, 341, 395, 427, 455, 470, 484, 518, 523]}, "dispersion_cm-1": {"(ζ, 0, 0)": {"ζ = 0": [0, 0, 0, 45, 46, 73, 85, 90, 94, 95, 114, 118, 119, 145, 147, 162, 165, 174, 177, 203, 210, 216, 222, 245, 250, 262, 307, 322, 348, 410, 453, 464, 521, 523, 550, 571], "ζ = 1/2*": [30, 59, 64, 70, 76, 80, 81, 87, 92, 100, 110, 116, 146, 147, 154, 163, 163, 178, 190, 198, 209, 216, 250, 263, 303, 313, 314, 314, 343, 389, 428, 449, 476, 478, 518, 526], "ζ = 1": [21, 32, 35, 39, 53, 73, 81, 85, 97, 106, 110, 117, 120, 135, 146, 166, 172, 173, 179, 193, 195, 215, 220, 229, 250, 252, 288, 338, 369, 401, 451, 476, 518, 536, 545, 550]}, "(0, ζ, 0)": {"ζ = 0": [0, 0, 0, 45, 60, 63, 86, 90, 94, 95, 113, 118, 123, 145, 154, 158, 165, 174, 177, 201, 203, 211, 222, 234, 245, 252, 310, 322, 348, 410, 457, 464, 523, 536, 550, 582], "ζ = 1/2*": [16, 18, 37, 41, 54, 64, 84, 88, 94, 98, 114, 118, 122, 142, 147, 162, 169, 175, 176, 197, 198, 213, 221, 231, 247, 252, 295, 333, 358, 406, 452, 471, 520, 536, 550, 564], "ζ = 1": [21, 32, 35, 39, 53, 73, 81, 85, 97, 106, 110, 117, 120, 135, 146, 166, 172, 173, 179, 193, 195, 215, 220, 229, 250, 252, 288, 338, 369, 401, 451, 476, 518, 536, 545, 550]}, "(0, 0, ζ)": {"ζ = 0": [0, 0, 0, 46, 46, 63, 85, 90, 95, 96, 113, 119, 127, 147, 157, 158, 174, 177, 198, 201, 210, 221, 227, 234, 245, 250, 307, 322, 348, 419, 453, 469, 521, 536, 540, 550], "ζ = 1/2*": [35, 48, 62, 65, 66, 67, 75, 87, 100, 101, 104, 110, 134, 146, 160, 163, 167, 186, 192, 194, 203, 222, 234, 236, 238, 241, 318, 322, 352, 414, 454, 480, 522, 525, 543, 544], "ζ = 1": [21, 32, 35, 39, 53, 73, 81, 85, 97, 106, 110, 117, 120, 135, 146, 166, 172, 173, 179, 193, 195, 215, 220, 229, 250, 252, 288, 338, 369, 401, 451, 476, 518, 536, 545, 550]}}, "density_of_states": {"bin_width_cm-1": 40, "percent_of_modes": [4, 12, 15, 12, 14, 7, 7, 4, 5, 1, 3, 5, 5, 6, 0]}, "mean_frequency_cm-1": 225, "mean_frequency_by_element_cm-1": {"Ag": 63, "Cu": 187, "F": 269}, "debye_temperature_of_the_mean_frequency_K": 431, "widest_gap_cm-1": 19, "branch_groups": [{"branches": 29, "range_cm-1": [0, 369], "kinetic_energy_percent": {"F": 53, "Cu": 36, "Ag": 10}}, {"branches": 1, "range_cm-1": [388, 420], "kinetic_energy_percent": {"F": 95}}, {"branches": 6, "range_cm-1": [426, 582], "kinetic_energy_percent": {"F": 76, "Cu": 24}}], "zero_point_energy_meV_per_atom": 41.8, "vibrational_free_energy_meV_per_atom": {"50 K": 41, "100 K": 37, "200 K": 19, "298 K": -8, "600 K": -132, "1000 K": -355}, "vibrational_entropy_J_per_K_mol_atoms": {"50 K": 4.1, "100 K": 11.0, "200 K": 22.5, "298 K": 30.8, "600 K": 47.1, "1000 K": 59.5}, "isochoric_heat_capacity_J_per_K_mol_atoms": {"50 K": 6.8, "100 K": 13.3, "200 K": 19.5, "298 K": 22.0, "600 K": 24.1, "1000 K": 24.6}, "isochoric_specific_heat_at_298_K_J_per_g_K": 0.533, "mean_on_site_force_constant_N_per_m": {"Ag": 32, "Cu": 198, "F": 106}, "rms_displacement_along_one_axis_at_298_K_Å": {"Ag": 0.173, "Cu": 0.115, "F": 0.145}, "rms_displacement_along_one_axis_at_0_K_Å": {"Ag": 0.055, "Cu": 0.047, "F": 0.07}, "rms_displacement_by_axis_at_298_K_Å": {"Ag": {"a": 0.129, "b": 0.228, "c": 0.146}, "Cu": {"a": 0.115, "b": 0.107, "c": 0.123}, "F": {"a": 0.14, "b": 0.14, "c": 0.154}}}, "ground_state": {"method": "r²SCAN", "program": "dft", "energy_above_hull_meV_per_atom": 120, "magnetic_order": "antiferromagnetic"}, "notes_on_the_results": {"notes": ["For the interpolation, each force constant, apart from the dipoles' part, which is summed by Ewald's method, is shared among its pair's periodic images, with weights that fall as the seventh power of their distance, and the shares are then adjusted to meet Born and Huang's conditions of rotational invariance and zero stress. That leaves the modes at the superlattice's own wavevectors as they were calculated.", "The zone's boundary is listed only where a wave doubles the cell. The softest mode there has 54% of its kinetic energy on Cu, 35% on F and 11% on Ag.", "The forces are those of its calculated antiferromagnetic order at 0 K.", "The dispersion's lines are in the reciprocal axes of the conventional cell, and run from Γ up to the wave that doubles the primitive cell. A point with * is interpolated, which is least sure for the lowest branches, and can make a real mode imaginary, or an imaginary one real. At ζ = 0 the longitudinal modes have their shift for that direction. On a superlattice under 10 Å across, a low mode with * can be off by half or more, as one was in our test of HfVGe. The moments make some equivalent directions unlike. Each line is only one of those, and its indices don't say which.", "The remaining notes are on the crystal's structure and ground state.", "Against the structure on which the magnetic orders were first compared, the lowest one's relaxation strains the crystal by up to 1.5% and shifts atoms by up to 0.07 Å.", "Without a U, the gap in r²SCAN of a compound with moments on an open d shell can be several times too narrow."]}, "run_times": {"this_property": ["r²SCAN single point, 168 runs (spin-polarised): from 79 s (24 atoms, 192 k-points) to 7.8 min (48 atoms, 96 k-points) on 16 vCPUs, summing to 8.8 h.", "PBEsol+U single point, 4 runs (24 atoms, spin-polarised): from 14 s (20 k-points, light settings) to 40 s (36 k-points) on 4 vCPUs (AMD EPYC), summing to 99 s.", "PBEsol+U single point, 2 runs (24 atoms, spin-polarised): 33 s (135 k-points) and 45 s (160 k-points) on 16 vCPUs (AMD EPYC).", "PBEsol+U search for the lowest filling of the orbitals, 2 runs (24 atoms, 12 k-points, spin-polarised, light settings): 24 to 48 s each on 4 vCPUs (AMD EPYC).", "PBEsol+U relaxation (24 atoms, 60 k-points, spin-polarised, 8 steps): 44 s on 16 vCPUs (AMD EPYC).", "PBEsol+U single point with band energies, 2 runs (24 atoms, 135 k-points, spin-polarised): 40 s (bands at 28 k-points) and 75 s (bands at 167 k-points) on 16 vCPUs (AMD EPYC).", "PBEsol+U DFPT permittivity and Born charges with their ground state (24 atoms, 90 k-points, further k-points of its own for the field's response, spin-polarised): 5.7 min on 16 vCPUs (Intel Xeon).", "phonopy, phonon spectrum and thermal properties from given force constants (12 atoms): 6 s on 4 vCPUs (AMD EPYC).", "phonopy, phonon spectrum and thermal properties from given force constants (12 atoms): 32 s on 1 vCPU (Intel Xeon).", "phonopy, phonon density of states from given force constants (12 atoms): 14 s on 1 vCPU (Intel Xeon).", "phonopy, phonon dispersion from given force constants (12 atoms): 1 s on 1 vCPU (Intel Xeon).", "Together these used 143 vCPU-hours."]}}